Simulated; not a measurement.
{"formula": "K2SnCl2F4", "space_group": "I4/mmm", "property": "band gap", "method": {"name": "HSE06, without phonons or spin–orbit coupling, but for the values that name the coupling", "program": "dft"}, "notes": ["The change that spin–orbit coupling makes to the gap is from HSE06 made self-consistent with it.", "Coordinates of k are in the reciprocal axes of the conventional cell."], "structure": {"cell": {"a": 6.935, "c": 8.701}, "sites": [["K", "4d", 0, 0.5, 0.25], ["Sn", "2a", 0, 0, 0], ["Cl", "4e", 0, 0, 0.2789], ["F", "8i", 0.2852, 0, 0]], "relaxed_in": "r²SCAN", "starting_structure": "a calculated one, made by putting other elements into a structure from the Materials Project or the Crystallography Open Database and relaxing it with the learned potential PET-OMat"}, "values": {"band_gap_eV": 6.12, "gap_type": "indirect", "valence_top_at": "zone-boundary point k = (0, 0, 1)", "conduction_bottom_at": "Γ", "least_direct_gap_eV": 6.22, "least_direct_gap_at": "Γ", "band_gap_with_spin_orbit_eV": 6.08, "least_direct_gap_with_spin_orbit_eV": 6.19}, "ground_state": {"method": "r²SCAN", "program": "dft", "energy_above_hull_meV_per_atom": 0, "band_gap_eV": 5.2, "band_gap_with_spin_orbit_eV": 5.17, "magnetic_order": "none"}, "notes_on_the_results": {"on_the_method": {"known_error": "In our tests on 19 halides to which it gave over 6 eV, HSE06 was 2 eV narrower than the measured gap on average."}}, "run_times": {"this_property": ["HSE06 single point with band energies (9 atoms, 3×3×3 k-mesh, bands at 4 k-points): 7 s on 16 vCPUs (AMD EPYC).", "HSE06 single point (9 atoms, 16 k-points): 6 s on 16 vCPUs (AMD EPYC).", "HSE06+SOC single point (9 atoms, 16 k-points): 16 s on 16 vCPUs (AMD EPYC).", "Together these used 7.7 vCPU-minutes."]}}